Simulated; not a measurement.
{"reaction": "Zn(vinyl)Cl → ZnCl + vinyl", "what": "Loss of vinyl from chloro(vinyl)zinc as a radical, in the gas", "ligands": {"vinyl": "vinyl"}, "about": "Each species is calculated as one uncharged molecule in vacuum, in its lowest form found, whatever its form in a real solid, liquid or vapour. Molecules are chosen to fill series, and some have never been made.", "series": ["Loss of vinyl from M(vinyl)Cl as a radical, in the gas", "Loss of X from ZnClX as a radical, in the gas", "Loss of vinyl from Zn(vinyl)Z as a radical, in the gas"], "method": {"program": "Our DFT code, in Gaussian basis sets, with all electrons and scalar relativity (X2C).", "structures": "Shapes, conformers and spins were searched with the learned potential OrbMol-v2. The lowest few of each spin were then relaxed in PBE0-D3(BJ), which also gave the harmonic vibrations. That used x2c-TZVPPall on C and H, and the energies' basis on other atoms.", "energies": "Single points on those structures, each with a search for lower electronic states, in x2c-TZVPPall (quadruple zeta from K on) with added diffuse functions, and with no counterpoise correction. Open shells are unrestricted, and so is a singlet where that lowers it. Each species has the spin that is lowest in ωB97M-V, which is the main method. ωB97M(2) is a double hybrid.", "CCSD(T)": "On restricted Hartree–Fock orbitals, in x2c-TZVPPall, plus MP2's change on going to x2c-QZVPPall with added diffuse functions. Hf to Hg instead have cc-pwCVTZ-PP and cc-pwCVQZ-PP, with core potentials. The valence is correlated, with any shells just under it, and the rest is frozen. It isn't extrapolated to a complete basis.", "ωB97M-V in PySCF": "A repeat in a second code, PySCF, on the same structures, in def2-TZVPPD, which has core potentials beyond Kr and otherwise no relativity.", "thermal_terms": "An ideal gas at 1 bar, of rigid rotors with PBE0-D3(BJ)'s unscaled harmonic vibrations. The entropy of modes under about 100 cm⁻¹ is damped by Grimme's formula. Only one conformer counts, so entropies and free energies of floppy molecules are rough. All the methods share these terms, and the spin–orbit shift.", "charges_and_bond_orders": "Intrinsic charges and spin populations come from our DFT code's own form of intrinsic atomic orbitals, and bond orders are Wiberg–Mayer indices in similar orbitals.", "spin_orbit_coupling": "Only degenerate radicals' first-order lowering is counted, from their PBE0 orbitals, or for a free atom from our DFT code's built-in PBE atom."}, "check_against_measurements": "This reaction counts as unchecked, as the check had too few cases like it. On 36 measured main-group bond enthalpies (nearly all to H, halogens or alkyls, and none of them to Ga or In), ωB97M-V is off by a mean of 10 kJ/mol (3.1%), and passes the marks that were set beforehand.", "check_of_the_search": "Of 139 random reactions that were searched again, with 2.5 times the effort and other random starts, 0 of 263 species and 2 of 32 saddles came out over 4 kJ/mol lower. The largest fall in a barrier was 41 kJ/mol (13%). The reaction enthalpies moved by a mean of 0.1 kJ/mol (0.04%). That leaves out 1 whose repeat hadn't ended.", "products_less_reactants": {"enthalpy_at_298_K_kJ_per_mol": {"ωB97M-V": 341.5, "PBE0-D3(BJ)": 327.0, "r²SCAN-D4": 319.1, "ωB97M(2)": 346.5, "CCSD(T)": 354.3, "ωB97M-V in PySCF": 336.1}, "agreement": "The 6 values agree on its sign. They span 35 kJ/mol, or 10% of ωB97M-V's.", "its_parts_kJ_per_mol": {"ωB97M-V electronic energy": 352.8, "spin–orbit shift": 0.0, "PBE0-D3(BJ) zero-point energy": -14.3, "heating to 298 K": 3.0}, "PBE0-D3(BJ)_entropy_at_298_K_J_per_mol_K": 159, "ωB97M-V_Gibbs_energy_at_1_bar_kJ_per_mol": {"298 K": 294, "500 K": 261, "700 K": 229}, "D3(BJ)_dispersion's_part_of_PBE0's_value_kJ_per_mol": 5.1}, "the_broken_bond_in_PBE0-D3(BJ)": {"ligand": "vinyl", "distances_Å": {"Zn–C": 1.896}, "bond_order": 0.62, "relaxed_force_constant_N_per_m": 257, "ligand's_intrinsic_charge_e": -0.53, "ligand's_Bader_charge_e": -0.35, "electronic_energy_to_part_the_unrelaxed_fragments_kJ_per_mol": 360, "their_relaxation_afterwards_kJ_per_mol": {"the rest": -2, "the ligand": -20}}, "ceilings_on_the_rate": {"method": "A rough ceiling, as no path was searched: the equilibrium constant, times the rate at which the two products would rejoin if every collision of hard spheres 5 Å across did so, and at most kT/h. A barrier to rejoining, a change of spin or the need to line up makes the real rate lower, perhaps by powers of ten. It's the forward rate alone, in the high-pressure limit, so a small molecule at a reactor's pressure can be far slower, and a surface far faster. The rates aren't checked against measurements, and an error of 10 kJ/mol changes one 8-fold at 300 °C. The methods share their entropies, whose error can be tenfold too, and isn't in the spread.", "200 °C": {"log10_of_the_rate_per_s": {"ωB97M-V": -19.4, "PBE0-D3(BJ)": -17.8, "r²SCAN-D4": -16.9, "ωB97M(2)": -20.0, "CCSD(T)": -20.8}, "spread_across_methods_in_powers_of_ten": 3.9, "in_ωB97M-V": {"set_by": "the products' parting", "ΔH_kJ_per_mol": 341, "log10_of_the_prefactor_of_exp(−ΔH/RT)_per_s": 18.3}}, "300 °C": {"log10_of_the_rate_per_s": {"ωB97M-V": -12.8, "PBE0-D3(BJ)": -11.5, "r²SCAN-D4": -10.8, "ωB97M(2)": -13.3, "CCSD(T)": -14.0}, "spread_across_methods_in_powers_of_ten": 3.2, "in_ωB97M-V": {"set_by": "the products' parting", "ΔH_kJ_per_mol": 341, "log10_of_the_prefactor_of_exp(−ΔH/RT)_per_s": 18.2}}, "400 °C": {"log10_of_the_rate_per_s": {"ωB97M-V": -8.2, "PBE0-D3(BJ)": -7.1, "r²SCAN-D4": -6.5, "ωB97M(2)": -8.6, "CCSD(T)": -9.2}, "spread_across_methods_in_powers_of_ten": 2.7, "in_ωB97M-V": {"set_by": "the products' parting", "ΔH_kJ_per_mol": 340, "log10_of_the_prefactor_of_exp(−ΔH/RT)_per_s": 18.1}}}, "species": [{"species": "Zn(vinyl)Cl", "name": "chloro(vinyl)zinc", "formula": "C2H3ClZn", "spin": "singlet", "starts_relaxed": {"by the learned potential": 32, "by DFT, until clearly higher": 3}, "in_PBE0-D3(BJ)": {"bonds_to_the_centre": [{"ligand": "vinyl", "count": 1, "distances_Å": {"Zn–C": 1.896}, "bond_order": 0.62, "relaxed_force_constant_N_per_m": 257, "ligand's_intrinsic_charge_e": -0.53}, {"ligand": "Cl", "count": 1, "distances_Å": {"Zn–Cl": 2.085}, "bond_order": 0.43, "relaxed_force_constant_N_per_m": 250, "ligand's_intrinsic_charge_e": -0.71}], "angles_degrees": {"C–Zn–Cl": [179]}, "centre's_charge_e": {"intrinsic": 1.24, "Bader": 0.95}, "dipole_moment_D": 2.46, "highest_filled_level_eV": -8.18, "orbital_gap_eV": 7.16, "zero_point_energy_kJ_per_mol": 112.7, "entropy_at_298_K_J_per_mol_K": 320, "strongest_harmonic_infrared_bands_[cm⁻¹,km/mol]": [[408, 33], [463, 34], [595, 38], [999, 37], [3118, 16]], "atoms_Å": "Zn 0.000 0.000 0.000; C -1.638 0.351 -2.315; C -0.784 0.916 -1.464; H -2.070 0.907 -3.144; H -1.950 -0.685 -2.238; H -0.533 1.962 -1.627; Cl 0.850 -1.022 1.606"}}, {"species": "ZnCl", "name": "zinc monochloride", "formula": "ClZn", "spin": "doublet", "⟨S²⟩_in_ωB97M-V": 0.753, "starts_relaxed": {"by the learned potential": 8, "by DFT, until clearly higher": 1}, "in_PBE0-D3(BJ)": {"bonds_to_the_centre": [{"ligand": "Cl", "count": 1, "distances_Å": {"Zn–Cl": 2.141}, "bond_order": 0.5, "relaxed_force_constant_N_per_m": 191, "ligand's_intrinsic_charge_e": -0.76}], "centre's_charge_e": {"intrinsic": 0.76, "Bader": 0.58}, "centre's_intrinsic_spin_population": 0.76, "dipole_moment_D": 2.68, "highest_filled_level_eV": -6.67, "orbital_gap_eV": 3.07, "zero_point_energy_kJ_per_mol": 2.2, "entropy_at_298_K_J_per_mol_K": 244, "strongest_harmonic_infrared_bands_[cm⁻¹,km/mol]": [[376, 42]], "atoms_Å": "Zn 0.000 0.000 0.000; Cl 0.016 0.738 2.009"}}, {"species": "vinyl", "name": "vinyl radical", "formula": "C2H3", "smiles": "[CH]=C", "spin": "doublet", "⟨S²⟩_in_ωB97M-V": 0.762}], "run_times": ["search over shapes, conformers and spins, with the learned potential OrbMol-v2, 3 runs (2 to 7 atoms): 14 to 35 s each on 4 vCPUs (AMD EPYC).", "PBE0-D3(BJ) relaxations and vibrations, in our DFT code, 3 runs (2 to 7 atoms): 14 to 181 s each on 4 vCPUs (AMD EPYC).", "single points in four functionals, with PBE0's charges and bond orders, in our DFT code, 3 runs (2 to 7 atoms): 10 to 74 s each on 4 vCPUs (AMD EPYC).", "CCSD(T) in a triple-zeta basis, and MP2 in a quadruple-zeta one, in our DFT code (7 atoms): 41 s on 8 vCPUs (AMD EPYC).", "CCSD(T) in a triple-zeta basis, and MP2 in a quadruple-zeta one, in our DFT code, 2 runs (2 to 5 atoms): 8 to 9 s each on 4 vCPUs (AMD EPYC).", "PBE0-D3(BJ) single points of the two unrelaxed fragments, in our DFT code (2 atoms): 6 s on 4 vCPUs (AMD EPYC)."]}